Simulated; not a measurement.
{"formula": "Bi4Po3S3", "space_group": "R3m", "property": "relaxed structure and formation energy", "method": {"name": "r²SCAN+rVV10", "program": "dft", "known_error": "On layered crystals in our tests, it missed measured formation enthalpies by 0.08 eV per atom and volumes by 1.9% on average."}, "notes": ["A learned potential took the relaxation's first steps, and DFT finished it. No distortion of lower symmetry was looked for, except any that an order of spins or orbitals brings, so the crystal may be unstable against one.", "The hull is built from a list of measured and predicted phases of these elements, in the same method. Most of those were relaxed by a learned potential and then loosely by DFT, which in a few left the potential's cell as it was.", "Without spin–orbit coupling, which lowers free atoms of Tl, Pb, Bi and Po, the cohesive energy is too high.", "The density takes Po's mass number as 209.", "A label such as Bi1 counts that element's sites, in the structure's order.", "Our list of phases has no other structure of this formula, so none was compared.", "Nearly all the compounds of Po from which the hull is built are copies of like elements' compounds, so a missing competing phase is likelier than usual.", "Polonium has no stable isotope, so this crystal is radioactive.", "Without spin–orbit coupling, the gap in r²SCAN+rVV10 of a compound of Pb, Bi or Po can be far wider than the real one, as it is in PbTe and Bi₂Te₃.", "With spin–orbit coupling a gap in r²SCAN+rVV10 is usually too narrow, so it needn't be nearer the real one than the gap without."], "caution": "Some of these results are doubtful; see the notes after them.", "values": {"formation_energy_eV_per_atom": -0.296, "energy_above_hull_meV_per_atom": 15, "cohesive_energy_eV_per_atom": 2.97, "band_gap_eV": 0.32, "gap_is_direct": false, "least_direct_gap_eV": 0.41, "density_g_per_cm3": 8.34, "volume_Å3_per_atom": 31.04, "magnetic_order": "none", "formation_energy_with_spin_orbit_eV_per_atom": -0.192, "band_gap_with_spin_orbit_eV": 0.0, "states_at_fermi_level_with_spin_orbit_per_eV_per_atom": null, "dimensions_of_bonding": 2, "is_polar": true, "nearest_neighbours_Å": {"Bi–S": 2.78, "Bi–Po": 3.08}, "neighbours": {"Bi1 and Bi3": "3 S at 3.03 Å and 3 Po at 3.08 to 3.09 Å", "Bi2": "6 S (3 at 2.78 and 3 at 2.99 Å) [BiS₆ octahedron, angles 85 to 99°]", "Bi4": "3 S at 2.97 Å and 3 Po at 3.10 Å", "Po1, Po2 and Po3": "3 Bi at 3.08 to 3.10 Å", "S1 and S3": "6 Bi at 2.97 to 3.03 Å [SBi₆ octahedron]", "S2": "3 Bi at 2.78 Å"}, "shortest_distances_of_other_pairs_Å": {"Po–Po": 3.95}, "lowest_mixture_of_other_formulas": [{"formula": "Bi2Po2S", "space_group": "R-3m", "share_of_atoms": 0.75, "formation_energy_eV_per_atom": -0.263, "structure_is_by_analogy": true}, {"formula": "Bi2S3", "space_group": "Pnma", "share_of_atoms": 0.25, "formation_energy_eV_per_atom": -0.454, "structure_is_from": "the Materials Project"}], "energy_above_that_mixture_meV_per_atom": 15}, "structure": {"cell": {"a": 4.245, "c": 59.663}, "sites": [["Bi", "3a", 0, 0, 0], ["Bi", "3a", 0, 0, 0.1011], ["Bi", "3a", 0, 0, 0.493], ["Bi", "3a", 0, 0, 0.6085], ["Po", "3a", 0, 0, 0.1913], ["Po", "3a", 0, 0, 0.698], ["Po", "3a", 0, 0, 0.9099], ["S", "3a", 0, 0, 0.3033], ["S", "3a", 0, 0, 0.4123], ["S", "3a", 0, 0, 0.7965]], "relaxed_in": "r²SCAN+rVV10", "before_relaxation": {"source": "a guess, made by putting other elements into another crystal's structure, with its cell estimated from like compounds, by learned potentials and a fit to DFT's volumes", "space_group": "R3m", "cell": {"a": 4.272, "c": 61.193}, "sites": [["Bi", "3a", 0, 0, 0], ["Bi", "3a", 0, 0, 0.1], ["Bi", "3a", 0, 0, 0.4908], ["Bi", "3a", 0, 0, 0.6092], ["Po", "3a", 0, 0, 0.1879], ["Po", "3a", 0, 0, 0.6973], ["Po", "3a", 0, 0, 0.9115], ["S", "3a", 0, 0, 0.3039], ["S", "3a", 0, 0, 0.4117], ["S", "3a", 0, 0, 0.7949]]}}, "notes_on_the_results": {"notes": ["The values with spin–orbit coupling rest on a further run, with no atom moved. All the others leave it out. In our tests on four compounds of Pb, formation energies lay 0.12 eV per atom below measured enthalpies on average without the coupling, and 0.03 below with it. Its states at the Fermi level have no value with spin–orbit coupling, since the mesh of k-points doesn't resolve so few.", "With a gap as narrow as this crystal's, r²SCAN+rVV10 can put the wrong valley lowest, as it does in Ge.", "Through their 3 S, Bi1, Bi3 and Bi4 each share edges with 3 Bi, and corners with 9 Bi (Bi–S–Bi 89 to 179°). Through its 6 S, Bi2 shares edges with 9 Bi, and corners with 3 Bi (Bi–S–Bi 179°). That count leaves out Po.", "The strongest bonds, judged by their lengths, form layers, and the shortest contact between those is Po–S at 3.76 Å.", "The formation energy is relative to rhombohedral Bi, simple cubic Po and orthorhombic S₈.", "The relaxed crystal is itself among the listed phases, one built by analogy with a form of Bi₄Te₃S₃.", "No moments survive from a start with parallel spins.", "The band gap is indirect, from a point near k = (0.06, 0.01, 0.83) to Γ. At their nearest, the two edges' k-points lie 0.13 Å⁻¹ apart. The least direct gap lies at a point near k = (0.02, 0, 0). Here k is in the reciprocal axes of the conventional cell.", "With spin–orbit coupling it has no gap, as the valence and conduction bands touch."]}, "run_times": {"relaxation_and_ground_state": ["The learned potential PET-MAD, first guess at the structure, which DFT may not use (10 atoms): 14 s on 4 vCPUs (AMD EPYC).", "r²SCAN+rVV10 single point, 2 runs (10 atoms, 49 k-points): 42 s and 1.9 min (spin-polarised) on 4 vCPUs (Intel Xeon).", "r²SCAN+rVV10 relaxation, 2 runs (10 atoms): 63 s (169 k-points, 4 steps) and 5.5 min (64 k-points, 15 steps) on 16 vCPUs (Intel Xeon).", "r²SCAN+rVV10 single point with band energies, 2 runs (10 atoms, 100 k-points): 21 s (bands at 38 k-points) and 34 s (bands at 56 k-points) on 16 vCPUs (Intel Xeon).", "r²SCAN+rVV10 single point with band energies, 3 runs (10 atoms, 100 k-points): from 60 s to 69 s (both of those: bands at 19 k-points) on 4 vCPUs (Intel Xeon), summing to 3.2 min.", "r²SCAN+rVV10+SOC single point with band energies (10 atoms, 49 k-points, bands at 10 k-points): 61 s on 16 vCPUs (Intel Xeon).", "r²SCAN+rVV10+SOC single point with density of states (10 atoms, 100 k-points, 800-point k-mesh for the density of states): 3.5 min on 16 vCPUs (Intel Xeon).", "Together these used 3.6 vCPU-hours."]}}